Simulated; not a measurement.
{"material": "amorphous SiO₂/largely crystalline HfO₂ with an oxide layer of 50% P and 50% W", "family": "dipole layers between amorphous silica and largely crystalline hafnia", "design": {"dopant": "W", "codopant": "P", "share": 50}, "added_cations_1e14_per_cm2": {"P": 3.63, "W": 3.63}, "method": "Learned potentials made this structure. NEP89 quenched the two films, and PET-MAD relaxed them, and then, with every mass set to 25 u, melted the middle of the stack at 5000 K, held it at 3200 K for 4.5 ps, cooled it to 1400 K in 9 ps and then to 100 K, and relaxed it. r²SCAN at 500 eV (PAW, Γ point, dipole correction) then relaxed it for up to 12 steps, towards 0.12 eV/Å. Atoms tagged 0 stayed where the potentials put them, and those tagged 2 moved as one body. The undoped stacks' and crystalline oxides' values were calculated beforehand in the DFT code, with the same PAW files. A threshold shift is the vacuum step of a blank, which is the same stack with a layer of HfO₂, less this stack's. In trials with P alone, no chain of bonds joined the silica to the hafnia in 3 of 16 cells. The shift of such a cell is that of two separate faces with the oxide between them, and not of a bonded gate stack.", "check_against_measurements": "This method missed its check: for six elements, differences between mean shifts were 0.32 V off, where 0.25 was allowed and predicting no change gives 0.44. That supports a large change's direction, and not its size. The other quantities are unchecked. No measured shift was compared for P. No measured shift was compared for W.", "limits": "There is no silicon channel, gate metal or fixed charge, and the layer was put at the interface by hand. The potentials have no explicit long-range electrostatics. PET-MAD's energies favour large dipoles more than r²SCAN's do, so it probably exaggerates differences between layers. The slab's free faces can set its gap. The melt's height is fixed by an assumed volume for each oxide, which the added thickness mostly repeats.", "note": "This is one small glass. Its step scatters from glass to glass by 0.6 to 1.2 V, depending on the layer, so only the mean of many is a prediction. A state's shares are as the DFT code divides it among the atoms, and another division would give other shares.", "zero_of_the_shifts": "The blank only adds HfO₂ to HfO₂, which should shift nothing, yet its vacuum step lies 0.26 ± 0.05 V from that of the stack with no layer, for an unknown cause. So the zero of these shifts is unsure by about that much, and those from the blank were mostly more negative than the measured ones.", "threshold_shift_of_all_cells_V": {"mean": -0.335, "standard_error": 0.097, "cells": 124, "mean_from_the_stack_with_no_layer": -0.058}, "r2SCAN": {"vacuum_step_hafnia_less_silica_eV": -2.071, "slab_gap_eV": 2.084, "highest_filled_state_shares": {"O": 0.94, "Si": 0.01, "Hf": 0.0, "P": 0.03, "W": 0.01}, "lowest_empty_state_shares": {"O": 0.4, "Si": 0.0, "Hf": 0.0, "P": 0.03, "W": 0.57}, "threshold_shift_V": 1.105, "largest_force_left_eV_per_angstrom": 0.275, "dopants": {"P": {"effective_coordination_number": 3.8, "oxygen_bond_angstrom": 1.534, "share_of_its_oxygens_on_Si": 0.25, "share_of_its_oxygens_on_Hf": 0.19}, "W": {"effective_coordination_number": 4.52, "oxygen_bond_angstrom": 1.837, "share_of_its_oxygens_on_Si": 0.0, "share_of_its_oxygens_on_Hf": 0.53}}, "Si_O_Si_bridges": 46, "oxygens_on_one_Si": 4, "O_O_bonds": 0}, "HSE06_on_that_structure": {"vacuum_step_hafnia_less_silica_eV": -2.185, "slab_gap_eV": 3.203}, "structure_from_the_learned_potentials": {"cell_angstrom": [10.5, 10.5, 30.0], "elements": "O Si Si Si O O O Si O O O O O O O Si O O Si Si O O Si O O Si O O Si O Si O Si O Si O O O Si O O O O O Si Si O O O Si O O O O Si O O Si O O O O O Si O Si O Si Si Si O O O O Hf O O O Hf Hf O Hf O Hf Hf O O Hf O O O O Hf O O O O Hf Hf O O O Hf O O Hf O O O O Hf O Hf Hf O O Hf Hf Hf O O O O O O O O O Hf O O Hf Hf Hf Hf O O O O Hf O O O O O O P O O O O W P O O W O O O O O W O O W O O O O O P O O P", "tags": "000101011001010100111011011100010111100000010000100101010111101011000101121212111112222212121112122222221121222112121211212212111121221211222111111111111111111111111111111111", "positions_angstrom": [[7.743, 0.365, 5.335], [9.655, 6.299, 7.954], [7.18, 1.645, 6.21], [8.46, 6.86, 10.828], [1.966, 5.513, 5.537], [2.754, 3.862, 9.498], [10.245, 7.582, 7.169], [2.504, 9.365, 10.039], [2.154, 0.373, 10.559], [6.762, 8.245, 5.141], [7.498, 1.3, 7.788], [10.076, 10.466, 10.164], [8.402, 5.485, 7.303], [5.538, 10.183, 12.209], [0.429, 5.288, 7.876], [9.464, 9.775, 11.512], [3.124, 0.401, 6.562], [3.268, 7.054, 7.3], [1.394, 8.476, 12.418], [2.686, 4.527, 10.96], [6.905, 6.524, 10.825], [9.973, 4.476, 5.584], [5.474, 5.681, 10.962], [5.845, 5.554, 12.879], [5.882, 6.712, 7.128], [0.327, 5.688, 12.242], [8.724, 8.388, 11.273], [7.034, 9.945, 9.882], [1.796, 0.036, 7.432], [5.55, 1.588, 6.011], [4.544, 6.226, 7.886], [1.537, 8.302, 10.797], [3.195, 3.532, 7.978], [9.18, 6.725, 9.399], [1.03, 2.91, 12.466], [0.929, 1.891, 13.8], [0.283, 4.247, 13.037], [1.057, 1.199, 8.326], [6.973, 10.341, 8.337], [4.412, 6.795, 5.001], [4.245, 4.676, 7.504], [9.366, 8.758, 5.149], [4.045, 2.17, 8.087], [5.956, 4.068, 10.829], [7.913, 9.271, 5.73], [8.308, 4.665, 5.906], [7.144, 5.593, 5.102], [2.264, 9.379, 8.477], [2.539, 3.327, 12.093], [2.872, 6.86, 5.722], [5.365, 10.351, 7.979], [4.905, 6.25, 9.453], [7.734, 9.245, 7.378], [4.018, 9.051, 10.495], [6.051, 6.814, 5.516], [0.456, 2.221, 11.093], [7.751, 3.126, 5.88], [6.77, 0.207, 11.282], [0.159, 9.548, 12.624], [2.856, 9.146, 12.872], [0.984, 7.008, 13.007], [1.903, 3.441, 6.966], [9.299, 5.967, 11.877], [0.908, 4.65, 6.443], [1.295, 5.379, 10.983], [4.317, 9.101, 12.083], [0.64, 10.018, 6.46], [0.274, 8.526, 5.969], [4.538, 0.976, 7.129], [0.786, 1.053, 9.983], [1.712, 7.989, 5.331], [9.224, 2.299, 14.857], [6.45, 5.933, 19.463], [2.179, 5.851, 23.177], [9.895, 2.472, 20.837], [10.152, 2.356, 22.971], [8.609, 6.025, 14.835], [2.18, 9.352, 23.18], [5.042, 2.291, 20.772], [5.1, 5.897, 20.888], [5.597, 8.957, 19.089], [10.059, 5.674, 20.858], [4.473, 3.178, 16.422], [3.646, 9.35, 24.578], [6.31, 0.607, 23.476], [7.425, 2.358, 23.178], [4.897, 5.856, 22.994], [6.31, 7.605, 23.476], [0.486, 2.525, 19.114], [4.94, 0.604, 24.95], [3.598, 5.562, 19.469], [7.756, 4.107, 24.994], [10.032, 9.527, 20.722], [5.842, 4.079, 21.413], [0.721, 4.111, 21.421], [7.422, 9.357, 23.181], [9.674, 5.151, 17.237], [3.645, 2.35, 24.578], [8.902, 2.355, 24.558], [10.195, 7.606, 24.925], [7.754, 0.608, 24.993], [10.151, 5.854, 22.971], [3.644, 5.85, 24.576], [4.897, 9.356, 22.995], [0.846, 7.642, 21.25], [2.225, 1.235, 19.581], [2.497, 7.6, 24.994], [8.937, 0.653, 20.654], [2.498, 4.1, 24.994], [4.941, 7.602, 24.951], [1.066, 0.6, 23.459], [2.035, 8.147, 15.517], [4.078, 9.824, 17.909], [1.066, 4.1, 23.456], [3.714, 7.458, 21.107], [2.497, 0.6, 24.999], [7.174, 7.66, 19.322], [8.902, 5.854, 24.558], [0.902, 4.199, 17.825], [3.136, 2.488, 20.785], [10.196, 4.102, 24.927], [6.379, 7.435, 14.63], [10.193, 0.605, 24.926], [4.941, 4.104, 24.952], [6.17, 7.725, 21.315], [4.898, 2.357, 22.995], [2.909, 9.51, 19.946], [5.878, 0.537, 21.395], [4.731, 9.357, 20.908], [4.779, 5.771, 17.045], [2.18, 2.349, 23.18], [2.238, 7.358, 19.801], [1.065, 7.601, 23.456], [8.901, 9.355, 24.558], [0.957, 9.384, 16.987], [7.424, 5.856, 23.179], [10.099, 7.979, 16.328], [8.868, 4.15, 20.464], [7.756, 7.605, 24.993], [6.31, 4.106, 23.477], [10.151, 9.355, 22.971], [8.394, 3.332, 10.602], [0.981, 0.636, 21.166], [0.733, 2.949, 16.135], [7.502, 0.274, 14.374], [5.414, 1.935, 14.47], [5.475, 6.771, 13.697], [2.677, 3.267, 18.231], [0.212, 9.424, 18.835], [4.048, 6.481, 14.517], [0.246, 0.474, 15.767], [3.319, 7.048, 16.117], [7.081, 3.087, 11.174], [4.364, 0.84, 19.327], [6.875, 2.321, 16.244], [7.418, 1.946, 14.401], [2.314, 0.295, 17.618], [2.323, 5.519, 16.88], [7.245, 2.9, 12.812], [4.972, 0.67, 16.632], [8.234, 0.252, 11.998], [4.139, 4.4, 18.016], [8.902, 7.722, 20.336], [3.893, 5.441, 11.443], [8.962, 6.591, 16.397], [2.517, 8.082, 17.906], [7.607, 7.306, 17.376], [5.325, 3.481, 18.943], [6.368, 1.728, 10.854], [4.528, 8.323, 16.509], [0.213, 1.886, 15.19], [0.843, 5.78, 19.279], [4.956, 7.707, 12.537], [5.322, 2.005, 16.018]]}, "structure_after_r2SCAN": {"cell_angstrom": [10.5, 10.5, 30.0], "elements": "O Si Si Si O O O Si O O O O O O O Si O O Si Si O O Si O O Si O O Si O Si O Si O Si O O O Si O O O O O Si Si O O O Si O O O O Si O O Si O O O O O Si O Si O Si Si Si O O O O Hf O O O Hf Hf O Hf O Hf Hf O O Hf O O O O Hf O O O O Hf Hf O O O Hf O O Hf O O O O Hf O Hf Hf O O Hf Hf Hf O O O O O O O O O Hf O O Hf Hf Hf Hf O O O O Hf O O O O O O P O O O O W P O O W O O O O O W O O W O O O O O P O O P", "tags": "000101011001010100111011011100010111100000010000100101010111101011000101121212111112222212121112122222221121222112121211212212111121221211222111111111111111111111111111111111", "positions_angstrom": [[7.743, 0.365, 5.335], [9.655, 6.299, 7.954], [7.18, 1.645, 6.21], [8.534, 6.898, 10.836], [1.966, 5.513, 5.537], [2.795, 3.877, 9.505], [10.245, 7.582, 7.169], [2.535, 9.412, 10.03], [2.182, 0.417, 10.55], [6.762, 8.245, 5.141], [7.498, 1.3, 7.788], [10.106, 10.505, 10.205], [8.402, 5.485, 7.303], [5.59, 10.198, 12.213], [0.429, 5.288, 7.876], [9.525, 9.806, 11.558], [3.124, 0.401, 6.562], [3.268, 7.054, 7.3], [1.473, 8.532, 12.43], [2.809, 4.533, 10.971], [6.97, 6.573, 10.878], [9.973, 4.476, 5.584], [5.561, 5.722, 10.851], [5.988, 5.597, 13.11], [5.882, 6.712, 7.128], [0.439, 5.756, 12.223], [8.816, 8.403, 11.314], [7.071, 10.013, 9.9], [1.796, 0.036, 7.432], [5.55, 1.588, 6.011], [4.544, 6.226, 7.886], [1.592, 8.346, 10.812], [3.195, 3.532, 7.978], [9.182, 6.771, 9.382], [1.105, 2.972, 12.447], [1.0, 2.033, 13.832], [0.387, 4.323, 13.016], [1.057, 1.199, 8.326], [6.973, 10.341, 8.337], [4.412, 6.795, 5.001], [4.245, 4.676, 7.504], [9.366, 8.758, 5.149], [4.045, 2.17, 8.087], [6.138, 4.159, 10.699], [7.913, 9.271, 5.73], [8.308, 4.665, 5.906], [7.144, 5.593, 5.102], [2.264, 9.379, 8.477], [2.627, 3.337, 12.09], [2.872, 6.86, 5.722], [5.365, 10.351, 7.979], [4.923, 6.324, 9.441], [7.734, 9.245, 7.378], [4.062, 9.119, 10.439], [6.051, 6.814, 5.516], [0.5, 2.273, 11.099], [7.751, 3.126, 5.88], [6.832, 0.251, 11.319], [0.246, 9.607, 12.65], [2.966, 9.151, 12.851], [1.045, 7.07, 13.023], [1.903, 3.441, 6.966], [9.409, 5.956, 11.805], [0.908, 4.65, 6.443], [1.47, 5.46, 11.013], [4.399, 9.108, 12.014], [0.64, 10.018, 6.46], [0.274, 8.526, 5.969], [4.538, 0.976, 7.129], [0.806, 1.09, 9.984], [1.712, 7.989, 5.331], [9.331, 2.714, 14.857], [6.435, 6.494, 19.359], [2.155, 6.433, 23.025], [9.947, 2.974, 20.651], [10.128, 2.938, 22.818], [8.797, 6.716, 14.617], [2.156, 9.934, 23.028], [5.088, 2.881, 20.588], [5.058, 6.487, 20.75], [5.62, 9.549, 18.862], [10.101, 6.191, 20.696], [4.589, 4.071, 16.155], [3.622, 9.932, 24.425], [6.286, 1.189, 23.323], [7.402, 2.94, 23.026], [4.874, 6.438, 22.841], [6.286, 8.187, 23.324], [0.572, 3.061, 18.972], [4.917, 1.186, 24.798], [3.573, 6.058, 19.388], [7.732, 4.689, 24.842], [10.047, 10.028, 20.607], [5.829, 4.668, 21.263], [0.761, 4.677, 21.259], [7.399, 9.939, 23.028], [9.789, 5.647, 16.986], [3.622, 2.932, 24.425], [8.879, 2.937, 24.406], [10.171, 8.188, 24.773], [7.73, 1.19, 24.841], [10.127, 6.436, 22.818], [3.621, 6.432, 24.423], [4.874, 9.938, 22.842], [0.81, 8.192, 21.167], [2.294, 1.773, 19.442], [2.474, 8.182, 24.841], [8.991, 1.169, 20.363], [2.474, 4.682, 24.841], [4.917, 8.184, 24.798], [1.042, 1.182, 23.306], [1.991, 8.497, 15.487], [4.26, 10.582, 17.628], [1.042, 4.682, 23.303], [3.685, 8.078, 20.892], [2.473, 1.182, 24.846], [7.144, 8.21, 19.134], [8.879, 6.436, 24.406], [0.999, 4.743, 17.676], [3.19, 2.994, 20.665], [10.172, 4.684, 24.774], [6.438, 7.818, 14.451], [10.169, 1.187, 24.774], [4.917, 4.686, 24.799], [6.156, 8.314, 21.15], [4.875, 2.939, 22.842], [2.946, 10.234, 19.934], [5.89, 1.121, 21.229], [4.769, 9.94, 20.733], [4.787, 6.599, 17.095], [2.156, 2.931, 23.027], [2.156, 8.082, 19.635], [1.041, 8.183, 23.303], [8.878, 9.937, 24.406], [1.12, 9.774, 16.909], [7.401, 6.438, 23.026], [10.056, 8.574, 16.383], [8.935, 4.669, 20.259], [7.732, 8.187, 24.84], [6.286, 4.688, 23.324], [10.127, 9.937, 22.818], [8.454, 3.203, 10.181], [0.962, 1.242, 21.03], [0.879, 3.352, 16.059], [7.434, 0.848, 14.338], [5.557, 2.768, 14.233], [5.599, 6.94, 13.636], [2.78, 3.775, 18.08], [0.566, 9.615, 18.869], [4.131, 6.853, 14.473], [0.235, 0.88, 15.878], [3.523, 7.638, 16.009], [7.236, 3.129, 10.972], [4.473, 1.484, 19.066], [6.935, 3.048, 16.099], [7.543, 2.516, 14.29], [2.388, 0.797, 17.491], [2.445, 5.977, 16.825], [7.608, 3.176, 12.571], [4.924, 1.535, 16.345], [8.282, 0.25, 12.056], [4.126, 5.04, 17.889], [8.867, 8.355, 20.144], [4.077, 5.36, 11.473], [9.024, 7.118, 16.248], [2.831, 8.678, 17.795], [7.596, 7.672, 17.224], [5.33, 4.073, 18.756], [6.417, 1.792, 10.96], [4.564, 9.091, 16.074], [0.295, 2.247, 15.212], [0.861, 6.386, 19.114], [5.043, 7.661, 12.325], [5.395, 2.857, 15.77]]}, "run_times": ["melt and quench of 2 cells with the learned potential PET-MAD, 64 runs (174 atoms): 2,220 to 6,675 s each on 4 vCPUs (AMD EPYC, Intel Xeon).", "r²SCAN relaxation, 128 runs (174 atoms): 137 to 687 s each on 16 vCPUs (AMD EPYC, Intel Xeon).", "HSE06 single point, 4 runs (174 atoms): 412 to 804 s each on 16 vCPUs (AMD EPYC, Intel Xeon)."]}